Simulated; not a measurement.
{"formula": "Ti2Co3Zn", "space_group": "P4/mmm", "property": "Bader charges", "method": {"name": "r²SCAN, with Bader's analysis of the density", "program": "our DFT code", "known_error": "In our tests on over 100 crystals, our DFT code's and VASP's mean charges of an element differed by 0.01 e in the median, and by about 0.3 e at most, in perchlorates, where our DFT code's match a calculation with all the electrons."}, "notes": ["Sites are numbered by element in the order of the structure's list, and are given only where an element's atoms differ by 0.05 e or more.", "A Bader charge is not an oxidation state: in a salt it's usually smaller, and in an alloy it also counts how the atoms share the space.", "Our own script averages the atoms' charges, and gives any maximum of the density on a bond between two like atoms of a non-metal or metalloid to those atoms.", "Electrons between the atoms, as in an electride, count as an atom's unless the density has a maximum there.", "The remaining notes are on the crystal's structure and ground state.", "r²SCAN puts the magnetic metals Cr, Fe and Co too low in energy beside many of their compounds, so one that has been made can seem unstable, most of all where that element is among its competing phases.", "r²SCAN can give a metal moments that are too large, or that the real one lacks, and can choose the wrong order."], "caution": "The crystal's structure or ground state is in some doubt; see the notes after the results.", "structure": {"cell": {"a": 2.991, "c": 8.526}, "sites": [["Ti", "2g", 0, 0, 0.1751], ["Co", "1c", 0.5, 0.5, 0], ["Co", "2h", 0.5, 0.5, 0.3343], ["Zn", "1b", 0, 0, 0.5]], "relaxed_in": "r²SCAN", "starting_structure": "a calculated one from the Alexandria database"}, "values": {"mean_charges_e": {"Ti": 1.36, "Co": -0.91, "Zn": 0.01}, "charges_of_unlike_sites_e": {"Co1": -1.22, "Co2": -0.75}, "mean_basin_volumes_Å3": {"Ti": 9.5, "Co": 15.0, "Zn": 12.3}}, "ground_state": {"method": "r²SCAN", "program": "our DFT code", "energy_above_hull_meV_per_atom": 28, "magnetic_order": "antiferromagnetic", "kind_of_order_is_decided_in_this_method": false}, "notes_on_the_results": {"notes": ["The remaining notes are on the crystal's structure and ground state.", "The magnetic order is undecided, since the lowest states are too close to rank with confidence."]}, "run_times": {"this_property": ["Our DFT code, r²SCAN single point with Bader charges (12 atoms, 576 k-points, spin-polarised): 53 s on 16 vCPUs (AMD EPYC)."]}}